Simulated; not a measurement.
{"formula": "Ba6Pt2Au", "space_group": "P-31m", "property": "orbital make-up of the electronic states", "method": {"name": "r²SCAN+rVV10, with Löwdin's projections of the states", "program": "our DFT code", "known_error": "In our tests on 61 crystals, our DFT code and VASP agreed within 0.05 eV on a centre and 1 point on a share nine times in ten, but another choice of orbitals often changes a share by 10 to 60% of itself, and typically moves a centre by 0.1 eV, or by 0.3 for an early metal's d and 0.7 for a metal's p."}, "notes": ["Our DFT code projects the states on free atoms' orbitals, made orthogonal by Löwdin's method, and our own script averages over energy, so counts and shares are approximate.", "A shell's centre is the mean energy of the middle 80% of its filled states, over all its element's atoms, and its marks are the means around their 10% and 90% points. Its count includes its share of the bonds, so a formally empty shell has one too.", "Energies are from the Fermi level, and states are counted down to −12 eV, or −17 for Ba 5p. A shell may have gaps between its marks, so its centre is a mean and needn't be a level. Weight in a distant band can pull a mark far out, and the centre too.", "Densities of states are of both spins, and are converged to about 5%, except beside narrow peaks and in dips. Those at the Fermi level are averaged over about 0.1 eV, so beside a steep edge they take in its tail.", "The rest of the states lies in shells that aren't named, such as most elements' outer s, or in no orbital, as between the atoms. Most metals' empty p shells aren't projected on, so their neighbours' counts and shares take in part of that weight.", "The empty d shell of Ba is projected on for the shares, and not for the counts.", "The d shell of Ba is wide enough to take in part of the neighbours' states, so its weight at the Fermi level can be too high.", "These states are calculated without spin–orbit coupling, which would split Au 5d, Ba 5p and Pt 5d."], "structure": {"cell": {"a": 7.957, "c": 7.546}, "sites": [["Ba", "6k", 0.3461, 0, 0.2265], ["Pt", "2c", "1/3", "2/3", 0], ["Au", "1a", 0, 0, 0]], "relaxed_in": "r²SCAN+rVV10", "starting_structure": "a calculated one from the Alexandria database"}, "values": {"filled_shells": {"Ba 5p": {"electrons_per_atom": 6.0, "centre_eV": -14.3, "lower_mark_eV": -14.5, "upper_mark_eV": -14.2}, "Pt 5d": {"electrons_per_atom": 9.5, "centre_eV": -3.09, "lower_mark_eV": -3.3, "upper_mark_eV": -2.9}, "Au 5d": {"electrons_per_atom": 9.8, "centre_eV": -4.93, "lower_mark_eV": -5.0, "upper_mark_eV": -4.9}}, "states_at_the_fermi_level_per_eV_per_atom": 0.64, "mean_states_per_eV_per_atom_in_ranges_from_the_fermi_level": {"−1.5 to 0 eV": 0.5, "−0.3 to 0 eV": 0.5, "0 to 0.3 eV": 0.75, "0 to 1.5 eV": 1.44}, "shares_at_the_fermi_level_percent": {"Ba 5d": 65, "Pt 5d": 2, "the rest": 33}, "states_at_the_fermi_level_per_eV_per_atom_of_its_element": {"Ba 5d": 0.62, "Pt 5d": 0.046, "Au 5d": 0.016}}, "ground_state": {"method": "r²SCAN+rVV10", "program": "our DFT code", "energy_above_hull_meV_per_atom": 5, "magnetic_order": "none"}, "notes_on_the_results": {"notes": ["Within 1.5 eV of the Fermi level the density of states, per eV and atom and averaged over about 0.1 eV, is highest (2.47) at +0.95 eV. Within 1.5 eV of the Fermi level it is lowest (0.099) at the lower end of that range."]}, "run_times": {"this_property": ["Our DFT code, r²SCAN+rVV10 single point with density of states, 2 runs (9 atoms, 5×5×5 k-mesh, 900-point k-mesh for the density of states): 24 to 40 s each on 16 vCPUs (AMD EPYC).", "Of these, the runs added for the analysis of the shells (methods run: r²SCAN+rVV10) used 11 vCPU-minutes.", "Of these, the runs added for the analysis of the Fermi level (methods run: r²SCAN+rVV10) used 6.4 vCPU-minutes.", "A calculation may also rest on runs that weren't added for it."]}}